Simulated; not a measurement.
{"material": "Si₀.₆₈₇₅Ge₀.₃₁₂₅/Si on Si(110)", "family": "junctions of silicon, germanium and tin", "design": {"substrate": "Si", "face": "110", "first": "Si0.6875Ge0.3125", "second": "Si"}, "junction": "Si₀.₆₈₇₅Ge₀.₃₁₂₅/Si on Si(110)", "substrate": "Si", "face": "110", "method": "VASP. Each layer is strained to the substrate's lattice and relaxed in r²SCAN+rVV10. Its band edges are HSE06's, plus the shift that spin–orbit coupling gives the valence edge in r²SCAN. A superlattice of the two, relaxed in r²SCAN, lines them up. An alloy's conduction edge is the centre of its lowest unfolded valley. Its valence edge comes from the centre of its cell's three top levels, split again by the standard three-band formula, with its parents' calculated splitting under this strain and the cell's own strength of spin–orbit coupling.", "check_against_measurements": {"summary": "Against 19 measured junctions on (001), the barrier for holes missed by 0.10 eV on average, which passed narrowly. Most were measured by only one laboratory each, 17 have pure silicon as one side, and only three differ in tin, by up to 10%. The four barriers for electrons all join silicon to alloys with at most 35% germanium, so those in germanium-rich or tin alloys are unchecked, as are junctions of germanium with its tin alloys, the (110) face and the gaps.", "properties": {"barrier for holes": {"bar": "met", "least_change_taken_as_resolved": "0.2 eV"}, "barrier for electrons": {"bar": "missed, with only four measured junctions against the six needed, though those were 0.05 eV off on average", "least_change_taken_as_resolved": "0.2 eV"}}}, "limits": "The atoms are at rest and the interfaces abrupt. Each layer is taken as coherent and uniform, whether or not it could be grown so. This method's gaps are mostly too small, by up to about 0.3 eV in cubic III–V compounds, 0.5 in cubic II–VI ones and 0.9 in ZnO, so it can close a narrow gap that is really open. Against the centre of the top levels in cells of 256 atoms, in r²SCAN without spin–orbit coupling, an alloy's valence edge was mostly within 0.04 eV, but up to 0.12 too low in alloys of very unlike anions, whose highest, partly localised level lay up to 0.18 above it. The small cell also mixes the valleys, so the conduction edge can lie 0.3 eV above the cell's lowest level, and is then uncertain by about 0.1.", "definition": "A barrier is the step in energy that a carrier meets in passing from the first layer into the second, as the mean of the superlattice's two interfaces. For electrons it is the second layer's conduction edge less the first's, and for holes the first layer's valence edge less the second's.", "barriers_eV": {"HSE06": {"electrons": -0.066, "holes": 0.324}, "HSE06 with spin–orbit coupling": {"electrons": -0.066, "holes": 0.341}}, "alignment_as_calculated": "of type II, with electrons in the second layer and holes in the first, whose edges lie 0.78 eV apart, though its smaller barrier is near enough to zero for the method's error to change the type", "first_layer": {"material": "Si0.6875Ge0.3125", "cell": "one special quasirandom structure of 32 atoms", "unstrained_a_by_Vegards_law_A": 5.5, "mean_strain_in_plane_percent": -1.24, "strain_along_growth_axis_percent": 0.41, "mean_tensile_stress_in_plane_GPa": -2.4, "mean_bond_lengths_A": {"Ge–Ge": 2.415, "Si–Ge": 2.379, "Si–Si": 2.343}, "band_gap_eV": {"HSE06": 0.88, "HSE06 with spin–orbit coupling": 0.848}, "HSE06_valleys_above_conduction_edge_eV": {"Δ": [0.13, 0.13, 0.0], "X": [0.22, 0.22, 0.05], "L": [0.96, 0.98, 0.77, 0.76], "Γ": [2.09]}, "splitting_of_top_two_valence_bands_from_its_parents_under_this_strain_eV": 0.068, "small_cells_own_highest_level_above_the_valence_edge_eV": -0.011, "structure_before_relaxing": {"cell_A": [[7.682, 0.0, 0.0], [0.0, 10.864, 0.0], [0.0, 0.0, 7.836]], "symbols": ["Si", "Si", "Ge", "Si", "Ge", "Si", "Ge", "Si", "Ge", "Si", "Si", "Si", "Si", "Si", "Si", "Si", "Si", "Si", "Si", "Si", "Si", "Ge", "Ge", "Ge", "Si", "Ge", "Si", "Si", "Ge", "Ge", "Si", "Si"], "positions_A": [[0.0, 0.0, 0.98], [0.0, 1.358, 2.939], [1.92, 2.716, 2.939], [1.92, 4.074, 0.98], [0.0, 0.0, 4.898], [0.0, 1.358, 6.857], [1.92, 2.716, 6.857], [1.92, 4.074, 4.898], [0.0, 5.432, 0.98], [0.0, 6.79, 2.939], [1.92, 8.148, 2.939], [1.92, 9.506, 0.98], [0.0, 5.432, 4.898], [0.0, 6.79, 6.857], [1.92, 8.148, 6.857], [1.92, 9.506, 4.898], [3.841, 0.0, 0.98], [3.841, 1.358, 2.939], [5.762, 2.716, 2.939], [5.762, 4.074, 0.98], [3.841, 0.0, 4.898], [3.841, 1.358, 6.857], [5.762, 2.716, 6.857], [5.762, 4.074, 4.898], [3.841, 5.432, 0.98], [3.841, 6.79, 2.939], [5.762, 8.148, 2.939], [5.762, 9.506, 0.98], [3.841, 5.432, 4.898], [3.841, 6.79, 6.857], [5.762, 8.148, 6.857], [5.762, 9.506, 4.898]]}, "structure_after_relaxing": {"cell_A": [[7.682, 0.0, 0.0], [0.0, 10.864, 0.0], [0.0, 0.0, 7.81]], "symbols": ["Si", "Si", "Ge", "Si", "Ge", "Si", "Ge", "Si", "Ge", "Si", "Si", "Si", "Si", "Si", "Si", "Si", "Si", "Si", "Si", "Si", "Si", "Ge", "Ge", "Ge", "Si", "Ge", "Si", "Si", "Ge", "Ge", "Si", "Si"], "positions_A": [[0.001, -0.004, 0.98], [-0.019, 1.343, 2.897], [1.92, 2.713, 2.925], [1.935, 4.089, 0.981], [-0.004, 0.004, 4.877], [0.004, 1.324, 6.865], [1.895, 2.735, 6.837], [1.886, 4.083, 4.876], [-0.003, 5.461, 0.984], [0.004, 6.819, 2.95], [1.896, 8.179, 2.923], [1.906, 9.504, 0.983], [0.02, 5.479, 4.875], [0.0, 6.815, 6.814], [1.901, 8.183, 6.839], [1.936, 9.487, 4.874], [3.84, -0.037, 1.004], [3.859, 1.321, 2.927], [5.761, 2.689, 2.9], [5.746, 4.068, 1.005], [3.844, -0.031, 4.852], [3.835, 1.297, 6.833], [5.784, 2.711, 6.864], [5.799, 4.059, 4.852], [3.844, 5.414, 0.981], [3.838, 6.815, 2.897], [5.787, 8.174, 2.926], [5.776, 9.5, 0.98], [3.822, 5.432, 4.878], [3.842, 6.809, 6.867], [5.783, 8.178, 6.836], [5.746, 9.481, 4.878]]}}, "second_layer": {"material": "Si", "cell": "four atoms", "unstrained_a_by_Vegards_law_A": 5.432, "mean_strain_in_plane_percent": 0.0, "strain_along_growth_axis_percent": -0.0, "mean_tensile_stress_in_plane_GPa": 0.0, "mean_bond_lengths_A": {"Si–Si": 2.352}, "band_gap_eV": {"HSE06": 1.138, "HSE06 with spin–orbit coupling": 1.123}, "HSE06_valleys_above_conduction_edge_eV": {"Δ": [-0.0, -0.0, 0.0], "X": [0.15, 0.15, 0.15], "L": [1.1, 1.1, 1.1, 1.1], "Γ": [2.18]}, "r2SCAN_splitting_of_top_two_valence_bands_eV": 0.0, "structure_before_relaxing": {"cell_A": [[3.841, 0.0, 0.0], [0.0, 5.432, 0.0], [0.0, 0.0, 3.841]], "symbols": ["Si", "Si", "Si", "Si"], "positions_A": [[0.0, 0.0, 0.96], [0.0, 1.358, 2.881], [1.92, 2.716, 2.881], [1.92, 4.074, 0.96]]}, "structure_after_relaxing": {"cell_A": [[3.841, 0.0, 0.0], [0.0, 5.432, 0.0], [0.0, 0.0, 3.841]], "symbols": ["Si", "Si", "Si", "Si"], "positions_A": [[0.0, 0.0, 0.96], [0.0, 1.358, 2.881], [1.92, 2.716, 2.881], [1.92, 4.074, 0.96]]}}, "superlattice_before_relaxing": {"cell_A": [[7.682, 0.0, 0.0], [0.0, 10.864, 0.0], [0.0, 0.0, 30.984]], "symbols": ["Si", "Si", "Ge", "Si", "Ge", "Si", "Ge", "Si", "Ge", "Si", "Si", "Si", "Si", "Si", "Si", "Si", "Si", "Si", "Si", "Si", "Si", "Ge", "Ge", "Ge", "Si", "Ge", "Si", "Si", "Ge", "Ge", "Si", "Si", "Si", "Si", "Ge", "Si", "Ge", "Si", "Ge", "Si", "Ge", "Si", "Si", "Si", "Si", "Si", "Si", "Si", "Si", "Si", "Si", "Si", "Si", "Ge", "Ge", "Ge", "Si", "Ge", "Si", "Si", "Ge", "Ge", "Si", "Si", "Si", "Si", "Si", "Si", "Si", "Si", "Si", "Si", "Si", "Si", "Si", "Si", "Si", "Si", "Si", "Si", "Si", "Si", "Si", "Si", "Si", "Si", "Si", "Si", "Si", "Si", "Si", "Si", "Si", "Si", "Si", "Si", "Si", "Si", "Si", "Si", "Si", "Si", "Si", "Si", "Si", "Si", "Si", "Si", "Si", "Si", "Si", "Si", "Si", "Si", "Si", "Si", "Si", "Si", "Si", "Si", "Si", "Si", "Si", "Si", "Si", "Si", "Si", "Si"], "positions_A": [[0.001, 10.86, 0.98], [7.663, 1.343, 2.897], [1.92, 2.713, 2.925], [1.935, 4.089, 0.981], [7.678, 0.004, 4.877], [0.004, 1.324, 6.865], [1.895, 2.735, 6.837], [1.886, 4.083, 4.876], [7.679, 5.461, 0.984], [0.004, 6.819, 2.95], [1.896, 8.179, 2.923], [1.906, 9.504, 0.983], [0.02, 5.479, 4.875], [0.0, 6.815, 6.814], [1.901, 8.183, 6.839], [1.936, 9.487, 4.874], [3.84, 10.827, 1.004], [3.859, 1.321, 2.927], [5.761, 2.689, 2.9], [5.746, 4.068, 1.005], [3.844, 10.833, 4.852], [3.835, 1.297, 6.833], [5.784, 2.711, 6.864], [5.799, 4.059, 4.852], [3.844, 5.414, 0.981], [3.838, 6.815, 2.897], [5.787, 8.174, 2.926], [5.776, 9.5, 0.98], [3.822, 5.432, 4.878], [3.842, 6.809, 6.867], [5.783, 8.178, 6.836], [5.746, 9.481, 4.878], [0.001, 10.86, 8.79], [7.663, 1.343, 10.707], [1.92, 2.713, 10.734], [1.935, 4.089, 8.791], [7.678, 0.004, 12.687], [0.004, 1.324, 14.675], [1.895, 2.735, 14.647], [1.886, 4.083, 12.686], [7.679, 5.461, 8.794], [0.004, 6.819, 10.759], [1.896, 8.179, 10.733], [1.906, 9.504, 8.793], [0.02, 5.479, 12.685], [0.0, 6.815, 14.624], [1.901, 8.183, 14.649], [1.936, 9.487, 12.684], [3.84, 10.827, 8.813], [3.859, 1.321, 10.737], [5.761, 2.689, 10.71], [5.746, 4.068, 8.815], [3.844, 10.833, 12.662], [3.835, 1.297, 14.643], [5.784, 2.711, 14.674], [5.799, 4.059, 12.662], [3.844, 5.414, 8.791], [3.838, 6.815, 10.707], [5.787, 8.174, 10.736], [5.776, 9.5, 8.789], [3.822, 5.432, 12.688], [3.842, 6.809, 14.677], [5.783, 8.178, 14.646], [5.746, 9.481, 12.687], [0.0, 0.0, 16.58], [0.0, 1.358, 18.5], [1.92, 2.716, 18.5], [1.92, 4.074, 16.58], [0.0, 0.0, 20.421], [0.0, 1.358, 22.341], [1.92, 2.716, 22.341], [1.92, 4.074, 20.421], [0.0, 0.0, 24.262], [0.0, 1.358, 26.182], [1.92, 2.716, 26.182], [1.92, 4.074, 24.262], [0.0, 0.0, 28.103], [0.0, 1.358, 30.023], [1.92, 2.716, 30.023], [1.92, 4.074, 28.103], [0.0, 5.432, 16.58], [0.0, 6.79, 18.5], [1.92, 8.148, 18.5], [1.92, 9.506, 16.58], [0.0, 5.432, 20.421], [0.0, 6.79, 22.341], [1.92, 8.148, 22.341], [1.92, 9.506, 20.421], [0.0, 5.432, 24.262], [0.0, 6.79, 26.182], [1.92, 8.148, 26.182], [1.92, 9.506, 24.262], [0.0, 5.432, 28.103], [0.0, 6.79, 30.023], [1.92, 8.148, 30.023], [1.92, 9.506, 28.103], [3.841, 0.0, 16.58], [3.841, 1.358, 18.5], [5.762, 2.716, 18.5], [5.762, 4.074, 16.58], [3.841, 0.0, 20.421], [3.841, 1.358, 22.341], [5.762, 2.716, 22.341], [5.762, 4.074, 20.421], [3.841, 0.0, 24.262], [3.841, 1.358, 26.182], [5.762, 2.716, 26.182], [5.762, 4.074, 24.262], [3.841, 0.0, 28.103], [3.841, 1.358, 30.023], [5.762, 2.716, 30.023], [5.762, 4.074, 28.103], [3.841, 5.432, 16.58], [3.841, 6.79, 18.5], [5.762, 8.148, 18.5], [5.762, 9.506, 16.58], [3.841, 5.432, 20.421], [3.841, 6.79, 22.341], [5.762, 8.148, 22.341], [5.762, 9.506, 20.421], [3.841, 5.432, 24.262], [3.841, 6.79, 26.182], [5.762, 8.148, 26.182], [5.762, 9.506, 24.262], [3.841, 5.432, 28.103], [3.841, 6.79, 30.023], [5.762, 8.148, 30.023], [5.762, 9.506, 28.103]]}, "superlattice_after_relaxing": {"cell_A": [[7.682, 0.0, 0.0], [0.0, 10.864, 0.0], [0.0, 0.0, 30.984]], "symbols": ["Si", "Si", "Ge", "Si", "Ge", "Si", "Ge", "Si", "Ge", "Si", "Si", "Si", "Si", "Si", "Si", "Si", "Si", "Si", "Si", "Si", "Si", "Ge", "Ge", "Ge", "Si", "Ge", "Si", "Si", "Ge", "Ge", "Si", "Si", "Si", "Si", "Ge", "Si", "Ge", "Si", "Ge", "Si", "Ge", "Si", "Si", "Si", "Si", "Si", "Si", "Si", "Si", "Si", "Si", "Si", "Si", "Ge", "Ge", "Ge", "Si", "Ge", "Si", "Si", "Ge", "Ge", "Si", "Si", "Si", "Si", "Si", "Si", "Si", "Si", "Si", "Si", "Si", "Si", "Si", "Si", "Si", "Si", "Si", "Si", "Si", "Si", "Si", "Si", "Si", "Si", "Si", "Si", "Si", "Si", "Si", "Si", "Si", "Si", "Si", "Si", "Si", "Si", "Si", "Si", "Si", "Si", "Si", "Si", "Si", "Si", "Si", "Si", "Si", "Si", "Si", "Si", "Si", "Si", "Si", "Si", "Si", "Si", "Si", "Si", "Si", "Si", "Si", "Si", "Si", "Si", "Si", "Si"], "positions_A": [[-0.002, 10.865, 0.959], [7.663, 1.338, 2.883], [1.922, 2.712, 2.91], [1.943, 4.066, 0.946], [7.678, 0.001, 4.866], [0.004, 1.321, 6.854], [1.895, 2.735, 6.826], [1.884, 4.084, 4.862], [7.678, 5.436, 0.982], [0.005, 6.815, 2.936], [1.897, 8.183, 2.911], [1.915, 9.514, 0.976], [0.022, 5.484, 4.867], [0.001, 6.814, 6.81], [1.901, 8.181, 6.833], [1.936, 9.481, 4.868], [3.843, 10.859, 0.981], [3.86, 1.319, 2.925], [5.76, 2.686, 2.883], [5.739, 4.044, 0.967], [3.845, 10.826, 4.844], [3.836, 1.294, 6.823], [5.785, 2.712, 6.85], [5.803, 4.061, 4.834], [3.845, 5.416, 0.932], [3.837, 6.811, 2.865], [5.786, 8.173, 2.918], [5.767, 9.506, 0.978], [3.821, 5.433, 4.857], [3.842, 6.806, 6.854], [5.784, 8.176, 6.831], [5.746, 9.474, 4.872], [0.001, 10.859, 8.781], [7.663, 1.341, 10.698], [1.921, 2.71, 10.729], [1.937, 4.086, 8.783], [7.677, 0.005, 12.681], [0.005, 1.321, 14.674], [1.892, 2.743, 14.65], [1.884, 4.082, 12.682], [7.68, 5.459, 8.79], [0.005, 6.82, 10.755], [1.896, 8.18, 10.724], [1.907, 9.503, 8.784], [0.022, 5.48, 12.681], [0.003, 6.796, 14.637], [1.896, 8.181, 14.636], [1.935, 9.486, 12.674], [3.841, 10.826, 8.804], [3.861, 1.317, 10.728], [5.761, 2.687, 10.701], [5.746, 4.066, 8.805], [3.846, 10.832, 12.655], [3.835, 1.306, 14.63], [5.789, 2.719, 14.676], [5.803, 4.057, 12.654], [3.844, 5.412, 8.783], [3.838, 6.813, 10.704], [5.788, 8.173, 10.728], [5.777, 9.498, 8.782], [3.822, 5.43, 12.691], [3.839, 6.81, 14.685], [5.787, 8.172, 14.637], [5.748, 9.476, 12.68], [0.003, -0.006, 16.601], [-0.001, 1.362, 18.513], [1.918, 2.717, 18.514], [1.914, 4.097, 16.615], [-0.001, 0.003, 20.432], [-0.0, 1.359, 22.353], [1.92, 2.716, 22.353], [1.921, 4.073, 20.434], [-0.001, 0.001, 24.271], [-0.0, 1.359, 26.191], [1.919, 2.718, 26.188], [1.919, 4.077, 24.27], [0.0, -0.001, 28.109], [-0.001, 1.359, 30.026], [1.923, 2.708, 30.022], [1.921, 4.075, 28.108], [0.001, 5.458, 16.583], [-0.001, 6.795, 18.514], [1.918, 8.145, 18.512], [1.911, 9.496, 16.587], [-0.001, 5.428, 20.428], [-0.001, 6.792, 22.345], [1.92, 8.151, 22.348], [1.92, 9.511, 20.427], [-0.001, 5.434, 24.266], [-0.001, 6.79, 26.187], [1.919, 8.148, 26.191], [1.919, 9.507, 24.271], [-0.0, 5.433, 28.107], [-0.003, 6.81, 30.011], [1.924, 8.152, 30.037], [1.922, 9.506, 28.113], [3.838, -0.032, 16.603], [3.841, 1.359, 18.502], [5.763, 2.718, 18.516], [5.768, 4.1, 16.618], [3.84, 0.006, 20.428], [3.84, 1.359, 22.352], [5.761, 2.716, 22.356], [5.76, 4.072, 20.438], [3.84, 0.001, 24.272], [3.84, 1.361, 26.191], [5.762, 2.718, 26.191], [5.761, 4.076, 24.272], [3.84, 0.0, 28.11], [3.842, 1.349, 30.036], [5.758, 2.709, 30.023], [5.76, 4.076, 28.11], [3.84, 5.429, 16.629], [3.841, 6.796, 18.53], [5.763, 8.149, 18.509], [5.771, 9.5, 16.581], [3.841, 5.432, 20.441], [3.84, 6.793, 22.354], [5.761, 8.151, 22.347], [5.76, 9.512, 20.426], [3.84, 5.434, 24.27], [3.84, 6.792, 26.186], [5.761, 8.149, 26.191], [5.761, 9.507, 24.27], [3.84, 5.434, 28.101], [3.843, 6.79, 30.017], [5.758, 8.155, 30.033], [5.759, 9.51, 28.111]]}, "run_times": ["r²SCAN+rVV10 relaxation of a strained layer in VASP, 2 runs (4 to 32 atoms): 40 to 772 s each on 16 vCPUs (AMD EPYC, Intel Xeon).", "r²SCAN and HSE06 levels of a strained layer in VASP, 2 runs (4 to 32 atoms): 31 to 1,083 s each on 16 vCPUs (Intel Xeon).", "r²SCAN levels of a strained layer, without and with spin–orbit coupling, in VASP, 2 runs (4 to 32 atoms): 21 to 299 s each on 16 vCPUs (AMD EPYC, Intel Xeon).", "r²SCAN relaxation of the superlattice in VASP (128 atoms): 1,402 s on 60 vCPUs (Intel Xeon)."]}